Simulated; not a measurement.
{"material": "amorphous SiO₂/largely crystalline HfO₂ with an oxide layer of 75% Y and 25% Lu", "family": "dipole layers between amorphous silica and largely crystalline hafnia", "design": {"dopant": "Y", "codopant": "Lu", "share": 25}, "added_cations_1e14_per_cm2": {"Lu": 1.81, "Y": 5.44}, "method": "Learned potentials made this structure. NEP89 quenched the two films, and PET-MAD relaxed them, and then, with every mass set to 25 u, melted the middle of the stack at 5000 K, held it at 3200 K for 4.5 ps, cooled it to 1400 K in 9 ps and then to 100 K, and relaxed it. r²SCAN at 500 eV (PAW, Γ point, dipole correction) then relaxed it for up to 12 steps, towards 0.12 eV/Å. Atoms tagged 0 stayed where the potentials put them, and those tagged 2 moved as one body. The undoped stacks' and crystalline oxides' values were calculated beforehand in the DFT code, with the same PAW files. A threshold shift is the vacuum step of a blank, which is the same stack with a layer of HfO₂, less this stack's.", "check_against_measurements": "This method missed its check: for six elements, differences between mean shifts were 0.32 V off, where 0.25 was allowed and predicting no change gives 0.44. That supports a large change's direction, and not its size. The other quantities are unchecked. No measured shift was compared for Lu. Measured with Y alone, in other stacks: −0.14 V for 0.1 nm of its oxide, and −0.22 V for 0.7 nm (Zheng et al., IEEE Transactions on Electron Devices, 2022).", "limits": "There is no silicon channel, gate metal or fixed charge, and the layer was put at the interface by hand. The potentials have no explicit long-range electrostatics. PET-MAD's energies favour large dipoles more than r²SCAN's do, so it probably exaggerates differences between layers. The slab's free faces can set its gap. The melt's height is fixed by an assumed volume for each oxide, which the added thickness mostly repeats.", "note": "This is one small glass. Its step scatters from glass to glass by 0.6 to 1.2 V, depending on the layer, so only the mean of many is a prediction. A state's shares are as the DFT code divides it among the atoms, and another division would give other shares.", "zero_of_the_shifts": "The blank only adds HfO₂ to HfO₂, which should shift nothing, yet its vacuum step lies 0.26 ± 0.05 V from that of the stack with no layer, for an unknown cause. So the zero of these shifts is unsure by about that much, and those from the blank were mostly more negative than the measured ones.", "threshold_shift_of_all_cells_V": {"mean": -0.288, "standard_error": 0.077, "cells": 128, "mean_from_the_stack_with_no_layer": -0.024}, "r2SCAN": {"vacuum_step_hafnia_less_silica_eV": 0.107, "slab_gap_eV": 4.052, "highest_filled_state_shares": {"Si": 0.0, "O": 0.96, "Hf": 0.04, "Y": 0.0, "Lu": 0.0}, "lowest_empty_state_shares": {"Si": 0.23, "O": 0.67, "Hf": 0.01, "Y": 0.09, "Lu": 0.0}, "threshold_shift_V": -1.633, "largest_force_left_eV_per_angstrom": 0.096, "dopants": {"Lu": {"effective_coordination_number": 5.88, "oxygen_bond_angstrom": 2.26, "share_of_its_oxygens_on_Si": 0.36, "share_of_its_oxygens_on_Hf": 0.55}, "Y": {"effective_coordination_number": 5.23, "oxygen_bond_angstrom": 2.275, "share_of_its_oxygens_on_Si": 0.61, "share_of_its_oxygens_on_Hf": 0.39}}, "Si_O_Si_bridges": 42, "oxygens_on_one_Si": 13, "O_O_bonds": 0}, "structure_from_the_learned_potentials": {"cell_angstrom": [10.5, 10.5, 29.0], "elements": "Si Si O O Si O Si O Si Si O O O O O O Si O O Si O O Si O O O O O Si O O O O Si O O Si Si O O Si O Si Si O O Si Si O O O O O O Si O O O O O O O Si O O Si O Si Si O O Si O O O Hf Hf O Hf Hf O Hf Hf O O O O O O Hf O O O O O O O O O Hf Hf O O O Hf Hf O O O Hf O O O O Hf O Hf O O Hf Hf O Hf Hf Hf Hf O O O O O Hf O Hf O O O O O Hf O O O Hf Y O O O Y O O O Y O O Y Y O O Lu O Y Lu O", "tags": "10101111000111100010000110110000000110011110001110101001110001100001000111221222111212212211122122212112111212222121112212112121112222112121112211111111111111111111", "positions_angstrom": [[2.543, 5.332, 13.748], [3.743, 7.962, 6.124], [2.295, 6.514, 16.7], [6.683, 7.696, 8.019], [8.341, 6.655, 16.233], [1.2, 7.754, 9.554], [8.111, 9.526, 11.102], [2.72, 5.642, 9.199], [7.82, 4.75, 7.177], [2.595, 2.684, 7.454], [5.491, 1.182, 6.291], [2.671, 9.614, 11.797], [4.43, 6.108, 11.9], [8.499, 0.495, 11.748], [6.937, 9.794, 9.969], [7.615, 5.301, 8.696], [2.109, 6.927, 8.434], [10.08, 1.79, 8.29], [6.309, 6.869, 10.435], [6.416, 6.373, 8.904], [4.412, 10.348, 8.253], [3.906, 3.559, 7.773], [4.159, 0.345, 6.716], [7.838, 8.376, 12.198], [5.101, 8.722, 12.091], [9.396, 4.462, 7.014], [5.32, 3.574, 12.732], [4.75, 0.445, 10.731], [6.806, 7.455, 6.408], [1.114, 6.364, 7.302], [6.284, 1.548, 8.787], [2.072, 2.208, 8.89], [2.573, 7.153, 5.272], [4.028, 4.717, 8.894], [5.128, 5.672, 8.241], [0.327, 1.493, 10.87], [0.025, 8.864, 9.176], [6.64, 1.864, 7.222], [7.368, 5.939, 6.152], [3.883, 4.922, 14.574], [10.029, 1.008, 12.24], [8.27, 7.708, 17.482], [8.248, 7.101, 13.385], [9.496, 8.738, 6.479], [3.752, 9.564, 5.824], [1.523, 3.654, 6.78], [4.167, 10.085, 12.006], [0.751, 1.33, 9.319], [4.481, 4.031, 10.272], [0.493, 5.216, 5.084], [7.106, 5.624, 16.377], [6.892, 3.44, 6.944], [4.406, 0.66, 13.224], [9.544, 8.254, 8.041], [1.056, 6.641, 5.71], [6.492, 6.717, 13.196], [9.614, 8.993, 10.511], [0.876, 10.22, 8.978], [3.296, 7.754, 7.689], [2.926, 1.389, 6.563], [8.011, 1.134, 6.824], [9.9, 7.411, 13.331], [4.345, 4.485, 11.812], [10.473, 7.84, 5.527], [5.292, 7.533, 5.792], [9.605, 1.288, 6.796], [10.063, 10.273, 6.414], [5.61, 0.205, 9.41], [0.107, 3.94, 6.076], [7.954, 8.522, 5.937], [10.096, 2.412, 5.688], [5.64, 7.211, 11.903], [5.987, 3.912, 18.199], [8.628, 4.164, 18.245], [1.822, 4.03, 22.099], [8.541, 0.529, 23.481], [4.43, 1.131, 16.884], [4.54, 7.534, 21.905], [3.295, 0.531, 23.49], [5.956, 2.28, 22.38], [9.711, 5.863, 16.02], [1.672, 9.285, 17.972], [1.476, 2.457, 17.536], [9.792, 4.033, 21.894], [0.346, 2.411, 20.208], [9.791, 0.532, 21.898], [4.591, 2.284, 23.857], [8.435, 9.577, 19.739], [4.54, 0.534, 21.902], [0.708, 5.781, 22.38], [3.491, 2.532, 18.327], [8.33, 1.695, 19.435], [5.768, 2.189, 20.338], [9.789, 7.532, 21.895], [1.821, 7.533, 22.1], [5.783, 10.366, 15.707], [9.839, 2.283, 23.855], [7.399, 9.282, 23.904], [7.398, 5.777, 23.909], [7.481, 9.503, 16.229], [5.955, 9.281, 22.382], [9.94, 2.148, 13.38], [7.66, 2.956, 15.121], [2.148, 2.281, 23.916], [9.506, 7.808, 19.708], [9.95, 0.586, 19.79], [3.499, 5.453, 19.43], [2.149, 9.282, 23.915], [0.521, 9.318, 20.171], [3.293, 7.531, 23.492], [7.07, 0.531, 22.089], [4.541, 4.038, 21.905], [1.82, 0.531, 22.102], [3.383, 10.106, 17.46], [0.708, 2.28, 22.384], [8.18, 10.362, 14.591], [6.988, 5.644, 18.534], [5.822, 5.664, 20.267], [9.84, 9.277, 23.855], [8.544, 7.527, 23.481], [9.91, 4.263, 19.744], [7.397, 2.278, 23.903], [6.713, 0.454, 19.776], [4.651, 7.448, 19.723], [0.707, 9.28, 22.383], [1.858, 6.14, 18.533], [7.071, 4.031, 22.09], [6.16, 0.963, 17.964], [5.08, 2.415, 15.348], [8.705, 0.294, 17.037], [7.067, 7.529, 22.097], [3.293, 4.031, 23.491], [9.839, 5.778, 23.852], [8.544, 4.028, 23.479], [0.539, 5.89, 20.254], [0.342, 7.616, 18.22], [4.59, 5.782, 23.866], [0.96, 4.251, 18.3], [2.147, 5.782, 23.911], [4.625, 3.758, 19.607], [5.712, 9.223, 20.233], [8.517, 6.066, 19.836], [4.592, 9.283, 23.861], [5.953, 5.778, 22.388], [6.205, 4.703, 14.555], [2.831, 7.974, 19.099], [5.742, 7.185, 18.167], [2.8, 4.283, 12.398], [1.014, 8.358, 12.157], [10.286, 2.513, 16.337], [2.489, 1.818, 15.914], [7.996, 7.731, 15.005], [3.391, 2.595, 14.068], [0.833, 0.66, 18.234], [0.869, 9.266, 16.071], [6.518, 1.218, 14.077], [0.834, 7.152, 15.368], [8.355, 5.425, 13.696], [2.155, 6.888, 13.472], [7.873, 2.431, 17.329], [0.25, 10.274, 13.011], [10.209, 0.511, 15.262], [9.685, 3.965, 14.658], [1.252, 4.631, 14.435]]}, "structure_after_r2SCAN": {"cell_angstrom": [10.5, 10.5, 29.0], "elements": "Si Si O O Si O Si O Si Si O O O O O O Si O O Si O O Si O O O O O Si O O O O Si O O Si Si O O Si O Si Si O O Si Si O O O O O O Si O O O O O O O Si O O Si O Si Si O O Si O O O Hf Hf O Hf Hf O Hf Hf O O O O O O Hf O O O O O O O O O Hf Hf O O O Hf Hf O O O Hf O O O O Hf O Hf O O Hf Hf O Hf Hf Hf Hf O O O O O Hf O Hf O O O O O Hf O O O Hf Y O O O Y O O O Y O O Y Y O O Lu O Y Lu O", "tags": "10101111000111100010000110110000000110011110001110101001110001100001000111221222111212212211122122212112111212222121112212112121112222112121112211111111111111111111", "positions_angstrom": [[2.314, 5.342, 13.653], [3.743, 7.962, 6.124], [2.024, 6.433, 16.533], [6.683, 7.696, 8.019], [8.112, 6.723, 16.142], [1.19, 7.752, 9.53], [8.059, 9.534, 11.039], [2.716, 5.636, 9.184], [7.82, 4.75, 7.177], [2.595, 2.684, 7.454], [5.491, 1.182, 6.291], [2.513, 9.66, 11.564], [4.314, 6.099, 11.832], [8.441, 0.519, 11.613], [6.893, 9.769, 9.898], [7.615, 5.301, 8.696], [2.109, 6.927, 8.434], [10.08, 1.79, 8.29], [6.243, 6.859, 10.427], [6.416, 6.373, 8.904], [4.412, 10.348, 8.253], [3.906, 3.559, 7.773], [4.159, 0.345, 6.716], [7.709, 8.397, 12.111], [4.903, 8.732, 11.975], [9.396, 4.462, 7.014], [5.139, 3.544, 12.701], [4.742, 0.488, 10.72], [6.806, 7.455, 6.408], [1.114, 6.364, 7.302], [6.284, 1.548, 8.787], [2.072, 2.208, 8.89], [2.573, 7.153, 5.272], [4.028, 4.717, 8.894], [5.128, 5.672, 8.241], [0.302, 1.524, 10.856], [0.022, 8.864, 9.177], [6.64, 1.864, 7.222], [7.368, 5.939, 6.152], [3.646, 4.928, 14.472], [9.924, 1.048, 12.182], [8.002, 7.755, 17.401], [8.094, 7.148, 13.304], [9.496, 8.738, 6.479], [3.752, 9.564, 5.824], [1.523, 3.654, 6.78], [3.99, 10.115, 11.896], [0.75, 1.33, 9.321], [4.437, 3.997, 10.256], [0.493, 5.216, 5.084], [6.836, 5.745, 16.228], [6.892, 3.44, 6.944], [4.112, 0.669, 13.138], [9.544, 8.254, 8.041], [1.056, 6.641, 5.71], [6.302, 6.822, 13.188], [9.577, 8.99, 10.486], [0.859, 10.224, 8.968], [3.296, 7.754, 7.689], [2.926, 1.389, 6.563], [8.011, 1.134, 6.824], [9.747, 7.455, 13.254], [4.197, 4.477, 11.777], [10.473, 7.84, 5.527], [5.292, 7.533, 5.792], [9.605, 1.288, 6.796], [10.063, 10.273, 6.414], [5.594, 0.214, 9.404], [0.107, 3.94, 6.076], [7.954, 8.522, 5.937], [10.096, 2.412, 5.688], [5.491, 7.235, 11.853], [5.639, 4.005, 18.003], [8.272, 4.235, 18.1], [1.451, 4.114, 21.917], [8.17, 0.613, 23.299], [4.096, 1.171, 16.768], [4.169, 7.619, 21.723], [2.924, 0.615, 23.308], [5.585, 2.365, 22.198], [9.454, 5.888, 15.923], [1.342, 9.364, 17.879], [1.15, 2.533, 17.431], [9.421, 4.118, 21.712], [0.009, 2.479, 20.014], [9.42, 0.616, 21.716], [4.22, 2.369, 23.675], [8.093, 9.639, 19.592], [4.17, 0.619, 21.72], [0.337, 5.865, 22.198], [3.156, 2.584, 18.181], [7.978, 1.771, 19.275], [5.423, 2.276, 20.16], [9.418, 7.617, 21.713], [1.45, 7.617, 21.918], [5.505, 10.419, 15.583], [9.468, 2.368, 23.672], [7.028, 9.366, 23.722], [7.027, 5.861, 23.727], [7.202, 9.572, 16.063], [5.584, 9.365, 22.2], [9.763, 2.198, 13.291], [7.353, 3.044, 14.988], [1.777, 2.366, 23.734], [9.177, 7.862, 19.504], [9.589, 0.657, 19.608], [3.167, 5.516, 19.285], [1.778, 9.366, 23.733], [0.185, 9.392, 19.961], [2.922, 7.616, 23.31], [6.699, 0.615, 21.907], [4.17, 4.123, 21.723], [1.45, 0.616, 21.92], [3.064, 10.142, 17.332], [0.337, 2.365, 22.202], [7.905, 10.468, 14.451], [6.65, 5.733, 18.381], [5.486, 5.747, 20.087], [9.469, 9.362, 23.673], [8.173, 7.612, 23.299], [9.569, 4.348, 19.573], [7.026, 2.363, 23.721], [6.371, 0.524, 19.628], [4.32, 7.531, 19.56], [0.336, 9.365, 22.201], [1.545, 6.193, 18.378], [6.7, 4.116, 21.908], [5.816, 1.058, 17.827], [4.75, 2.437, 15.252], [8.388, 0.351, 16.926], [6.696, 7.613, 21.915], [2.922, 4.115, 23.309], [9.468, 5.863, 23.67], [8.173, 4.113, 23.297], [0.177, 5.995, 20.071], [0.05, 7.67, 18.009], [4.219, 5.866, 23.684], [0.62, 4.326, 18.159], [1.776, 5.866, 23.729], [4.292, 3.829, 19.427], [5.35, 9.308, 20.053], [8.176, 6.138, 19.68], [4.221, 9.368, 23.679], [5.582, 5.863, 22.206], [5.93, 4.767, 14.477], [2.498, 8.026, 18.946], [5.427, 7.294, 18.005], [2.625, 4.312, 12.281], [0.892, 8.411, 12.148], [9.954, 2.597, 16.233], [2.128, 1.854, 15.783], [7.866, 7.813, 14.91], [3.071, 2.605, 13.973], [0.485, 0.732, 18.052], [0.606, 9.319, 15.948], [6.211, 1.326, 13.963], [0.573, 7.212, 15.287], [8.171, 5.478, 13.535], [1.968, 6.906, 13.399], [7.507, 2.509, 17.192], [0.129, 10.329, 12.986], [9.962, 0.577, 15.218], [9.435, 4.009, 14.545], [1.018, 4.601, 14.271]]}, "run_times": ["melt and quench of 2 cells with the learned potential PET-MAD, 64 runs (164 atoms): 2,551 to 5,134 s each on 4 vCPUs (AMD EPYC, Intel Xeon).", "r²SCAN relaxation, 128 runs (164 atoms): 140 to 786 s each on 16 vCPUs (AMD EPYC, Intel Xeon).", "HSE06 single point, 4 runs (164 atoms): 558 to 772 s each on 16 vCPUs (AMD EPYC)."]}